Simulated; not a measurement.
{"formula": "CdSiAs2", "space_group": "I-42d", "property": "cell", "units": {"volume": "Å³ per atom", "a": "Å", "c": "Å"}, "notes": ["A calculated cell leaves out zero-point and thermal expansion, unless its method names them.", "The starting structure is a calculated one from the Materials Project, with 8 atoms in the primitive cell.", "A method without structure_from relaxed the crystal itself. Its time sums all of its runs on this crystal, with any search of magnetic orders. A method with structure_from starts from that ground state, whose runs its time leaves out, and so does one with relaxed_again_from, which then relaxes the crystal by its own method. Runs on elements and free atoms, which many crystals share, are mostly left out too. Machines differ, so like runs' times can differ severalfold. K-points are counted before symmetry."], "calculated": {"the local density approximation": [{"method": "LDA", "program": "our DFT code", "values": {"volume": 23.0, "a": 5.809, "c": 10.905}, "vCPU_hours": 0.086, "longest_run": "Our DFT code, LDA single point (8 atoms, 256 k-points): 16 s on 4 vCPUs (AMD EPYC)"}], "GGAs": [{"method": "AM05", "program": "VASP 6.6.1", "values": {"volume": 23.74, "a": 5.883, "c": 10.978}}, {"method": "BLYP", "program": "our DFT code", "values": {"volume": 26.22, "a": 6.082, "c": 11.342}, "vCPU_hours": 0.21, "longest_run": "Our DFT code, BLYP single point with band energies (8 atoms, 245 k-points, bands at 112 k-points): 25 s on 4 vCPUs (AMD EPYC)"}, {"method": "PBE", "program": "VASP 6.6.1", "values": {"volume": 24.65, "a": 5.967, "c": 11.079}}, {"method": "PBE", "program": "our DFT code", "values": {"volume": 24.71, "a": 5.972, "c": 11.084}, "vCPU_hours": 0.12, "longest_run": "Our DFT code, PBE single point (8 atoms, 256 k-points): 21 s on 4 vCPUs (Intel Xeon)"}, {"method": "PBEsol", "program": "our DFT code", "values": {"volume": 23.65, "a": 5.874, "c": 10.968}, "vCPU_hours": 0.084, "longest_run": "Our DFT code, PBEsol relaxation (8 atoms, 5×5×5 k-mesh, 5 steps): 16 s on 4 vCPUs (AMD EPYC)"}, {"method": "PBEsol", "program": "VASP 6.6.1", "values": {"volume": 23.64, "a": 5.876, "c": 10.959}}, {"method": "revPBE", "program": "our DFT code", "values": {"volume": 25.26, "a": 6.021, "c": 11.146}, "vCPU_hours": 0.099, "longest_run": "Our DFT code, revPBE single point with band energies (8 atoms, 5×5×5 k-mesh, bands at 70 k-points): 14 s on 4 vCPUs (AMD EPYC)"}, {"method": "RPBE", "program": "our DFT code", "values": {"volume": 25.48, "a": 6.04, "c": 11.172}, "vCPU_hours": 0.12, "longest_run": "Our DFT code, RPBE single point (8 atoms, 75 k-points, spin-polarised): 18 s on 4 vCPUs (Intel Xeon)"}], "GGAs with dispersion forces": [{"method": "BEEF-vdW", "program": "VASP 6.6.1", "values": {"volume": 25.08, "a": 6.017, "c": 11.085}}, {"method": "optB86b-vdW", "program": "VASP 6.6.1", "values": {"volume": 24.11, "a": 5.925, "c": 10.989}}, {"method": "optB88-vdW", "program": "VASP 6.6.1", "values": {"volume": 24.54, "a": 5.959, "c": 11.055}}, {"method": "PBE+D3", "program": "our DFT code", "values": {"volume": 23.74, "a": 5.9, "c": 10.91}, "vCPU_hours": 0.086, "longest_run": "Our DFT code, PBE+D3 single point with band energies (8 atoms, 147 k-points, bands at 70 k-points): 20 s on 4 vCPUs (Intel Xeon)"}, {"method": "rev-vdW-DF2", "program": "VASP 6.6.1", "values": {"volume": 24.23, "a": 5.933, "c": 11.013}}, {"method": "revPBE+D3", "program": "our DFT code", "values": {"volume": 23.3, "a": 5.883, "c": 10.772}, "vCPU_hours": 0.084, "longest_run": "Our DFT code, revPBE+D3 single point with band energies (8 atoms, 147 k-points, bands at 70 k-points): 20 s on 4 vCPUs (Intel Xeon)"}, {"method": "rVV10", "program": "VASP 6.6.1", "values": {"volume": 25.11, "a": 6.007, "c": 11.134}}, {"method": "vdW-DF-cx", "program": "VASP 6.6.1", "values": {"volume": 23.78, "a": 5.897, "c": 10.942}}, {"method": "vdW-DF2", "program": "VASP 6.6.1", "values": {"volume": 26.92, "a": 6.152, "c": 11.381}}, {"method": "vdW-DF3-opt2", "program": "VASP 6.6.1", "values": {"volume": 24.13, "a": 5.924, "c": 11.003}}], "meta-GGAs": [{"method": "LAK", "program": "VASP 6.6.1", "values": {"volume": 25.05, "a": 6.02, "c": 11.057}}, {"method": "MS2", "program": "VASP 6.6.1", "values": {"volume": 23.44, "a": 5.88, "c": 10.847}}, {"method": "OFR2", "program": "VASP 6.6.1", "values": {"volume": 23.58, "a": 5.877, "c": 10.925}}, {"method": "revTPSS", "program": "VASP 6.6.1", "values": {"volume": 23.82, "a": 5.92, "c": 10.875}}, {"method": "r²SCAN", "program": "our DFT code", "values": {"volume": 23.94, "a": 5.918, "c": 10.937}, "vCPU_hours": 0.096, "longest_run": "Our DFT code, r²SCAN relaxation (8 atoms, 75 k-points, 5 steps): 21 s on 4 vCPUs (Intel Xeon)"}, {"method": "r²SCAN", "program": "VASP 6.6.1", "values": {"volume": 23.91, "a": 5.923, "c": 10.905}}, {"method": "r²SCAN", "program": "ABINIT 10.8.3", "values": {"volume": 23.92, "a": 5.926, "c": 10.901}}, {"method": "r²SCAN+D3", "program": "our DFT code", "values": {"volume": 23.56, "a": 5.889, "c": 10.869}, "vCPU_hours": 0.073, "longest_run": "Our DFT code, r²SCAN+D3 relaxation (8 atoms, 75 k-points, 5 steps): 17 s on 4 vCPUs (Intel Xeon)"}, {"method": "r²SCAN+D4", "program": "our DFT code", "values": {"volume": 23.67, "a": 5.897, "c": 10.889}, "vCPU_hours": 0.074, "longest_run": "Our DFT code, r²SCAN+D4 relaxation (8 atoms, 75 k-points, 5 steps): 16 s on 4 vCPUs (Intel Xeon)"}, {"method": "r²SCAN+rVV10", "program": "our DFT code", "values": {"volume": 23.67, "a": 5.897, "c": 10.887}, "vCPU_hours": 0.062, "longest_run": "Our DFT code, r²SCAN+rVV10 single point (8 atoms, 75 k-points, spin-polarised): 15 s on 4 vCPUs (AMD EPYC)"}, {"method": "r²SCAN-L", "program": "VASP 6.6.1", "values": {"volume": 24.18, "a": 5.945, "c": 10.943}}, {"method": "SCAN", "program": "VASP 6.6.1", "values": {"volume": 23.73, "a": 5.891, "c": 10.942}}], "hybrid functionals": [{"method": "B3LYP", "program": "our DFT code", "values": {"volume": 25.07, "a": 5.991, "c": 11.175}, "vCPU_hours": 0.61, "longest_run": "Our DFT code, B3LYP single point (8 atoms, 75 k-points): 38 s on 16 vCPUs (Intel Xeon)"}, {"method": "HSE06", "program": "our DFT code", "values": {"volume": 23.97, "a": 5.917, "c": 10.954}, "vCPU_hours": 0.7, "longest_run": "Our DFT code, HSE06 relaxation (8 atoms, 32 k-points, 4 steps): 71 s on 16 vCPUs (Intel Xeon)"}, {"method": "HSE06", "program": "VASP 6.6.1", "values": {"volume": 23.98, "a": 5.911, "c": 10.978}}, {"method": "HSE06+D3", "program": "our DFT code", "values": {"volume": 23.0, "a": 5.839, "c": 10.792}, "vCPU_hours": 0.83, "longest_run": "Our DFT code, r²SCAN+rVV10 relaxation (8 atoms, 75 k-points, 5 steps): 95 s on 4 vCPUs (Intel Xeon)"}, {"method": "HSEsol", "program": "our DFT code", "values": {"volume": 23.33, "a": 5.854, "c": 10.895}, "vCPU_hours": 0.75, "longest_run": "Our DFT code, HSEsol single point with band energies (8 atoms, 75 k-points, bands at 3 k-points): 80 s on 16 vCPUs (Intel Xeon)"}, {"method": "PBE0", "program": "our DFT code", "values": {"volume": 23.92, "a": 5.913, "c": 10.948}, "vCPU_hours": 0.6, "longest_run": "Our DFT code, PBE0 single point with band energies (8 atoms, 75 k-points, bands at 4 k-points): 70 s on 16 vCPUs (Intel Xeon)"}, {"method": "r²SCAN0", "program": "our DFT code", "values": {"volume": 23.58, "a": 5.886, "c": 10.889}, "vCPU_hours": 0.8, "longest_run": "Our DFT code, r²SCAN0 relaxation (8 atoms, 32 k-points, 4 steps): 1.8 min on 16 vCPUs (AMD EPYC)"}, {"method": "r²SCANh", "program": "our DFT code", "values": {"volume": 23.78, "a": 5.905, "c": 10.912}, "vCPU_hours": 0.45, "longest_run": "Our DFT code, r²SCANh single point with band energies (8 atoms, 75 k-points, bands at 3 k-points): 58 s on 16 vCPUs (Intel Xeon)"}]}}